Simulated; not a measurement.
{"formula": "YF3", "space_group": "Pnma", "property": "point defect", "of": {"defect": "O on F's site", "site": ["F", "4c", 0.4775, 0.25, 0.912]}, "method": {"name": "r²SCAN supercell at one k-point, searched from several starting structures in PBEsol, relaxed in VASP, given its energies by single points in our DFT code, corrected for its size, and set against HSE06's band edges, with VASP's changes of energy in a larger supercell of 192 atoms", "program": "VASP 6.6.1 for the supercells' structures, with our DFT code for their energies, our DFT code for the band edges and the permittivity, and pydefect 0.10.1 for the correction", "known_error": "Twenty-four acceptors' levels were 0.26 eV from measured ones on average, and mostly too deep; formation energies were 0.5 eV off for Schottky and Frenkel pairs, nearly all in halides, and a like calculation of neutral oxygen vacancies was 0.8 eV off; those tests had no larger supercell, with which 21 acceptors' error fell from 0.22 to 0.16 eV. All those tests but the oxygen vacancies' had VASP's energies for the supercells, and not our DFT code's. The cells weren't relaxed again in our DFT code, which would usually change the energies only slightly. A capture's relaxation and emission peak are more sensitive to that."}, "notes": ["The remaining notes are on the crystal's structure and ground state.", "The gap of a halide in r²SCAN is typically 25 to 35% too narrow, by our tests."], "structure": {"cell": {"a": 6.378, "b": 6.862, "c": 4.375}, "sites": [["Y", "4c", 0.1311, 0.25, 0.0621], ["F", "4c", 0.4775, 0.25, 0.912], ["F", "8d", 0.1653, 0.5632, 0.8798]], "relaxed_in": "r²SCAN", "starting_structure": "a measured one from the Crystallography Open Database"}, "values": {"host_band_gap_eV": 10.26, "stable_charges": [1, 0, -1], "transition_levels": [{"charges": "+1/0", "above_valence_band_eV": 1.96, "below_conduction_band_eV": 8.29}, {"charges": "0/-1", "above_valence_band_eV": 4.17, "below_conduction_band_eV": 6.08}], "formation_energy_with_fermi_level_at_valence_band_top_eV": {"+1": -0.24, "0": 1.73, "-1": 5.9}, "formation_energy_with_fermi_level_in_mid_gap_eV": 0.77, "growth_for_these_energies": {"favours_the_defect": "most", "chemical_potentials_from_elements_at_0_K_eV": {"O": -1.1, "F": -3.18}, "in_equilibrium_with": ["O₂ gas at 1000 K and 1 bar", "solid Y₃O₂F₅ (structure by analogy)"]}, "unpaired_electrons": {"+1": 2, "0": 1, "-1": 0}, "capture_of_a_carrier": {"charge_before": 0, "captures": "electron", "zero_phonon_line_eV": 6.08, "relaxation_energy_eV": null, "mean_phonon_energy_meV": null, "huang_rhys_factor": null, "classical_barrier_to_nonradiative_capture_eV": null, "emission_peak_if_radiative_eV": null, "emission_width_at_300_K_eV": null}}, "ground_state": {"method": "r²SCAN", "program": "our DFT code", "energy_above_hull_meV_per_atom": 0, "magnetic_order": "none"}, "notes_on_the_results": {"notes": ["Charges from +1 to −1 were calculated, in a supercell of 96 atoms whose images lie 10.3 Å apart. There, at one mean-value k-point, away from Γ, VASP relaxed 54 defect structures with PBEsol, and then, with r²SCAN, the best at each charge that the defect held. A relaxation stops, often at its first step in the second functional, once it is predicted to gain under 4 meV more in the first or 8 meV in the second, and that gain is counted. One that runs out of steps may have up to 50 meV left. The size correction (after Kumagai and Oba) uses a static permittivity of 9.2 to 14.1 by axis. Each of two sites of F had its own search through the charges. The numbers here are for the site F1, on which the defect costs least in r²SCAN, to within 0.05 eV, at a charge of 0.", "Aligned by the mean electrostatic potential, HSE06's valence-band top lies 1.10 eV below r²SCAN's, and its conduction-band bottom 0.48 eV above r²SCAN's, whose gap is 8.68 eV with the supercell's settings. Unless it is said below, a deep level stays put while those edges move, so its depth changes by that edge's shift.", "The formation energies and levels are from single points in our DFT code with r²SCAN, at the same k-point, on the structures that VASP relaxed: the perfect cell's and the defect's at charges of +1, 0 and −1. The elements' energies are our DFT code's too, as the chemical potentials are. The structures, the spins, the orbitals that decide which states count, the changes in the larger supercell and the relaxation that follows a capture are VASP's. So are r²SCAN's own gap and band edges above, and the energy by which the perfect crystal traps a carrier, which therefore compares only roughly with the energies here. Any other structure's energy is VASP's, plus the two codes' difference at the nearest of those charges.", "With r²SCAN, VASP also relaxed the states that are stable or nearly so in a larger supercell, of 192 atoms whose images lie 13.7 Å apart, and corrected them likewise. That changed their energies by −0.06 eV at +1, +0.01 eV at 0 and −0.01 eV at −1. The results include those changes, while the structures, the relaxation that follows a capture and any other state's energy are the first cell's. Counting from the valence-band top, the first cell alone gave (+1/0) at 1.90 eV; (0/−1) at 4.20 eV.", "At a charge of −1, it has 3 Y at 2.15 to 2.22 Å and 6 F at 2.63 to 2.87 Å, where F had 3 Y at 2.29 to 2.50 Å and 6 F at 2.58 to 2.77 Å. At a charge of 0, with one unpaired electron and 87% of the atoms' spin on one O, it has 3 Y at 2.33 to 2.43 Å and 6 F at 2.57 to 2.74 Å, where F had 3 Y at 2.29 to 2.50 Å and 6 F at 2.58 to 2.77 Å. At a charge of +1, with two unpaired electrons and 76% of the atoms' spin on one O, it has 8 F at 2.25 to 2.73 Å and 2 Y at 2.34 to 2.37 Å, where F had 3 Y at 2.29 to 2.50 Å and 6 F at 2.58 to 2.77 Å, and lies 0.6 Å off the site.", "At a charge of 0 the defect can capture an electron from the conduction-band bottom, which frees 6.08 eV. The energy that the atoms then give to phonons is too sensitive to the small forces that were left on the initial structure, so it isn't given, and nor is what follows from it. Any error in HSE06's gap passes into these energies. The electron is taken from its band's edge, though by this method it first traps itself in this crystal, by 1.32 eV, which would lower the zero-phonon line by as much.", "The levels on the other site are only for information, and are from r²SCAN's energies in the first supercell, counted from HSE06's valence-band top. On F2 it costs 0.01 eV less in mid-gap, and has (+3/+2) at 0.10 eV; (+2/+1) at 1.11 eV; (+1/0) at 1.76 eV; (0/−1) at 4.13 eV.", "F₂ and O₂ are taken as no richer than at 1000 K and 1 bar, and all else is at 0 K. With the Fermi level less than 0.24 eV above the valence-band top, or less than 4.36 eV below the conduction-band bottom, its energy is below zero, so it would form until it had pushed the Fermi level back.", "Each charge's spin was chosen in PBEsol, at a k-point that splits degenerate levels, so a higher one may be the true one. Only the nearest neighbours are listed, so longer bonds may be left out. An element's sites are numbered in the order in which the structure lists them. HSE06 often makes so wide a gap too narrow, by a few tenths of an eV or, in the widest, by over 2 eV, so levels may lie further from one edge or both than is given, and one just inside the true gap may be missed. The edges' error also passes into the formation energies of charged states, and of those with a shallow or localised carrier."]}, "run_times": {"this_property": ["Our DFT code, r²SCAN single point, 5 runs: from 8 s (96 atoms, 1 k-point) to 73 s (96 atoms, 1 k-point, spin-polarised, charged cell) on 4 vCPUs (Intel Xeon), summing to 3.3 min.", "Our DFT code, HSE06 single point with band energies (16 atoms, 45 k-points, bands at 8 k-points): 62 s on 16 vCPUs (AMD EPYC).", "Our DFT code, r²SCAN single point with band energies (16 atoms, 108 k-points, bands at 4 k-points): 7 s on 4 vCPUs (AMD EPYC).", "Our DFT code, r²SCAN DFPT Γ-point phonons, permittivity and Born charges with their ground state (16 atoms, 48 k-points, further k-points of its own for the field's response): 24 s on 16 vCPUs (AMD EPYC).", "pydefect, finite-size charge corrections, 56 runs: 1 to 6 s each on 4 vCPUs, summing to 2.2 min.", "Its runs, timed or not, include those on the perfect crystal, and any on an element, but not those behind its hull of competing phases."]}}